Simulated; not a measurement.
{"formula": "CuInZrS3", "space_group": "Cmcm", "property": "orbital make-up of the electronic states", "method": {"name": "r²SCAN, with Löwdin's projections of the states", "program": "our DFT code", "known_error": "In our tests on 61 crystals, our DFT code and VASP agreed within 0.05 eV on a centre and 1 point on a share nine times in ten, but another choice of orbitals often changes a share by 10 to 60% of itself, and typically moves a centre by 0.1 eV, or by 0.3 for an early metal's d and 0.7 for a metal's p."}, "notes": ["Our DFT code projects the states on free atoms' orbitals, made orthogonal by Löwdin's method, and our own script averages over energy, so counts and shares are approximate.", "A shell's centre is the mean energy of the middle 80% of its filled states, over all its element's atoms, and its marks are the means around their 10% and 90% points. Its count includes its share of the bonds, so a formally empty shell has one too.", "Energies are from the valence-band top, and states are counted down to −12 eV, or −17 for In 5s, In 5p, Zr 4d and S 3p. A shell may have gaps between its marks, so its centre is a mean and needn't be a level. Weight in a distant band can pull a mark far out, and the centre too.", "The shares of the highest filled and the lowest empty state are means over any states that are degenerate with them. Those within 0.3 eV can differ, since a flatter band nearby can outweigh that state.", "The rest of the states lies in shells that aren't named, such as most elements' outer s, or in no orbital, as between the atoms. Most metals' empty p shells aren't projected on, so their neighbours' counts and shares take in part of that weight.", "These states are calculated without spin–orbit coupling, which would split In 5p.", "The remaining notes are on the crystal's structure and ground state.", "r²SCAN puts Cu's and Ag's filled d levels too high, so such a compound's gap is typically 0.6 to 1.1 eV too narrow, and can close."], "values": {"filled_shells": {"Cu 3d": {"electrons_per_atom": 9.6, "centre_eV": -2.66, "lower_mark_eV": -4.3, "upper_mark_eV": -1.2}, "In 5s": {"electrons_per_atom": 1.8, "centre_eV": -3.23, "lower_mark_eV": -6.2, "upper_mark_eV": -0.9}, "In 5p": {"electrons_per_atom": 0.9, "centre_eV": null, "lower_mark_eV": null, "upper_mark_eV": -1.7}, "Zr 4d": {"electrons_per_atom": 2.7, "centre_eV": null, "lower_mark_eV": null, "upper_mark_eV": -1.4}, "S 3p": {"electrons_per_atom": 4.7, "centre_eV": -3.57, "lower_mark_eV": -5.6, "upper_mark_eV": -1.1}}, "shares_within_0.3_eV_of_the_valence_band_top_percent": {"S 3p": 52, "In 5s": 20, "Cu 3d": 18, "Zr 4d": 6, "In 5p": 2, "the rest": 3}, "shares_within_0.3_eV_of_the_conduction_band_bottom_percent": {"Zr 4d": 74, "S 3p": 14, "In 5p": 3, "Cu 3d": 2, "In 5s": 1, "the rest": 7}, "shares_of_the_highest_filled_state_percent": {"S 3p": 49, "In 5s": 28, "Cu 3d": 19, "In 5p": 1, "the rest": 3}, "shares_of_the_lowest_empty_state_percent": {"Zr 4d": 80, "S 3p": 8, "In 5p": 6, "Cu 3d": 1, "the rest": 5}}, "structure": {"cell": {"a": 3.707, "b": 13.98, "c": 9.779}, "sites": [["Cu", "4c", 0, 0.4616, 0.25], ["In", "4c", 0, 0.74, 0.25], ["Zr", "4a", 0, 0, 0], ["S", "4c", 0, 0.0631, 0.25], ["S", "8f", 0, 0.3756, 0.0522]], "relaxed_in": "r²SCAN", "starting_structure": "a calculated one from the Alexandria database"}, "ground_state": {"method": "r²SCAN", "program": "our DFT code", "energy_above_hull_meV_per_atom": 25, "magnetic_order": "none"}, "notes_on_the_results": {"notes": ["Part of In 5p lies far down, among the s bands, which pull its lower mark down to −13.5 eV, and can pull its centre too, which comes out at −5.82 eV, so neither is given as a value.", "Part of Zr 4d lies far down, among the s bands, which pull its lower mark down to −10.5 eV, and can pull its centre too, which comes out at −3.99 eV, so neither is given as a value."]}, "run_times": {"this_property": ["Our DFT code, r²SCAN single point with density of states (12 atoms, 192 k-points, 1,536-point k-mesh for the density of states): 31 s on 16 vCPUs (AMD EPYC)."]}}